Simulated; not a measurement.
{"formula": "Zr8ZnSn2", "space_group": "C2/m", "property": "plasma frequency and Fermi velocity", "method": {"name": "r²SCAN", "program": "The DFT code and BoltzTraP2 26.3.1", "known_error": "In our tests on 28 metals, its plasma frequencies missed the measured ones by 13% in the median and were mostly too high, most of all in the magnets Fe and FeSn, at 1.7 and 2.6 times the measured."}, "notes": ["BoltzTraP2 interpolated the bands from 16464 irreducible k-points. The sums over the Fermi surface are at 300 K, without spin–orbit coupling. The plasma frequency is Drude's, unscreened. All electrons are taken to have one mean free path λ, which isn't calculated. Correlations that make electrons heavier are left out.", "These are the figures of the magnetic order that is given, and can change much with that order."], "caution": "The crystal's structure or ground state is in some doubt; see the notes after the results.", "values": {"plasma_frequency_eV": 2.58, "rms_fermi_velocity_1e5_m_per_s": 2.2, "resistivity_times_mean_free_path_1e-16_ohm_m2": 17.7, "lowest_plasma_frequency_eV": 2.25, "highest_plasma_frequency_eV": 2.87, "resistivity_times_mean_free_path_along_best_axis_1e-16_ohm_m2": 14.8, "resistivity_times_mean_free_path_along_worst_axis_1e-16_ohm_m2": 22.2, "spin_polarisation_of_current_percent": -1}, "structure": {"cell": {"a": 15.699, "b": 4.421, "c": 7.425, "beta": 109.97}, "sites": [["Zr", "4i", 0.0899, 0, 0.4454], ["Zr", "4i", 0.1793, 0, 0.9177], ["Zr", "4i", 0.3596, 0, 0.8055], ["Zr", "4i", 0.4555, 0, 0.2439], ["Zn", "2a", 0, 0, 0], ["Sn", "4i", 0.282, 0, 0.3468]], "relaxed_in": "r²SCAN", "starting_structure": "a calculated one from the Alexandria database"}, "ground_state": {"method": "r²SCAN", "program": "dft", "energy_above_hull_meV_per_atom": 108, "magnetic_order": "ferromagnetic", "kind_of_order_is_decided_in_this_method": false}, "notes_on_the_results": {"notes": ["The plasma frequency is 2.87 eV along b, 2.59 along [10−1] and 2.25 at 21° from the normal to the ab plane, with a root mean square of 2.58.", "The resistivity times λ is 14.8 × 10⁻¹⁶ Ω m² along b, 17.7 at 20° from a and 22.2 at 20° from the normal to the ab plane, with a harmonic mean of 17.7.", "The mean plasma frequency is 1.82 eV for the majority spin and 1.83 eV for the minority spin, which add in squares. In these sums the two spins have 0.64 and 0.52 states per eV and atom, with root-mean-square velocities of 2.08 and 2.34 × 10⁵ m/s. With one relaxation time, the current's spin polarisation is 1%, in favour of the minority spin.", "The remaining notes are on the crystal's structure and ground state.", "The magnetic order is undecided, since the lowest states are too close to rank with confidence. DFT often gives a metal weak moments that the real one lacks, so this one's may not be real."]}, "run_times": {"this_property": ["r²SCAN single point with band energies, 38 runs (11 atoms, 432 k-points, spin-polarised): from 46 s (bands at 104 k-points) to 3.8 min (bands at 823 k-points) on 16 vCPUs, summing to 51 min.", "BoltzTraP2, band interpolation and Boltzmann transport, 4 runs (11 atoms): from 5 s (15 bands, 104 irreducible k-points) to 20 s (16 bands, 2,018 irreducible k-points) on 4 vCPUs (Intel Xeon), summing to 40 s.", "BoltzTraP2, band interpolation and Boltzmann transport, 2 runs (11 atoms, 16 bands): 91 s (5,930 irreducible k-points) and 20 min (16,464 irreducible k-points) on 32 vCPUs (Intel Xeon).", "Together these used 25 vCPU-hours."]}}